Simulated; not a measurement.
{"formula": "Cu2MgCr4S8", "space_group": "R-3m", "property": "refractive index and optical absorption", "method": {"name": "r²SCAN by independent particles, moved to HSE06's gap, without excitons, local fields, phonons or spin–orbit coupling", "program": "dft", "known_error": "We have no test on magnets, and in our tests on 54 other crystals with direct gaps over 1.2 eV, it missed the refractive index measured below the gap by 3% on average."}, "notes": ["In a magnet one shift for all transitions is crude, and those within an ion's own shell, which colour many such crystals, are missing.", "HSE06 can open a false gap in a magnetic chalcogenide, pnictide or intermetallic compound of V, Cr, Fe, Co or Ni that is really a metal, or make a real gap far too wide: in one of our tests three times the measured one.", "The onsets share the error of HSE06's gap. In our tests on 44 magnetic insulators of 3d metals, HSE06 missed the measured gap, mostly an edge of absorption, by 0.7 eV on average, and was usually too wide.", "Coordinates of k are in the reciprocal axes of the conventional cell.", "The remaining notes are on the crystal's structure and ground state.", "r²SCAN can choose the wrong magnetic order, or give one to a crystal that really has none."], "caution": "Some of these results are doubtful; see the notes after them.", "structure": {"cell": {"a": 7, "c": 17.822}, "sites": [["Cu", "6c", 0, 0, 0.1407], ["Mg", "3a", 0, 0, 0], ["Cr", "3b", 0, 0, 0.5], ["Cr", "9e", 0.5, 0, 0], ["S", "6c", 0, 0, 0.2635], ["S", "18h", 0.1576, 0.8424, 0.5852]], "relaxed_in": "r²SCAN", "starting_structure": "a calculated one from the Materials Project"}, "values": {"refractive_index_at_long_wavelengths": 3.0, "electronic_permittivity": 9.0, "refractive_index_at_589_nm": 3.58, "refractive_index_at_589_nm_by_polarisation": {"across c": 3.54, "along c": 3.66}, "birefringence_at_long_wavelengths": 0.008, "birefringence_at_589_nm": 0.119, "abbe_number": null, "onset_of_direct_absorption_at_1_per_μm_eV": 1.66, "onset_above_band_gap_eV": 0.68, "onset_of_direct_absorption_at_10_per_μm_eV": 2.2, "direct_absorption_at_589_nm_per_μm": 6.6, "efficiency_of_an_ideal_solar_cell_0.5_μm_thick_by_direct_absorption_percent": 14.4}, "ground_state": {"method": "r²SCAN", "program": "dft", "energy_above_hull_meV_per_atom": 20, "magnetic_order": "ferromagnetic"}, "notes_on_the_results": {"notes": ["Every transition is moved up by 0.79 eV, which makes the least direct gap 1.61 eV, as in HSE06. The band gap in HSE06 is 0.98 eV, and without phonons nothing is absorbed between the two.", "The transition across r²SCAN's least direct gap, at a point near k = (0, 0.41, 0.84), is weak: its Kane energy 2|p|²/m is 0.05 eV, as a mean over polarisations (0.08 across c and 0.00 along c). The first transition at that point whose mean Kane energy is 1 eV or more lies 1.88 eV higher.", "Some polarisation reaches 1 per μm at 1.64 eV, and at 1.77 eV all of them do, a spread of 0.13 eV. By axis, it is first reached at 1.64 eV across c and 1.77 eV along c.", "Up to 9 eV, the mean ε₂, smoothed by 0.1 eV, has a peak of 11 at 3.5 eV.", "Light of 589 nm lies above the direct gap, so the index there is the real part of a complex one, which we haven't tested and which can change fast with the wavelength. The mean index rises by 0.1782 from 656 to 486 nm, for an Abbe number of 14.5, which doesn't count, since the crystal absorbs at or near those wavelengths.", "Sunlight (AM1.5G) offers 49.4 mA/cm² above the band gap of 0.98 eV, of which a film 500 nm thick on a mirror, with no reflection at its front, absorbs 23.4 by direct transitions. With only the radiative loss of a perfect absorber with that gap, a film's efficiency would be 14.4%. With so indirect a gap a real film also absorbs with a phonon's help, as silicon does, and could be far more efficient.", "The remaining notes are on the crystal's structure and ground state.", "The crystal's relaxation began in space group P1 with 15 atoms in the primitive cell, and ended within 0.03 Å of the higher symmetry of space group R-3m.", "Learned potentials relaxed some other structures of this formula and put them higher, and DFT didn't calculate them, so one may still be lower.", "Without a U, the gap in r²SCAN of a compound with moments on an open d shell can be several times too narrow."]}, "run_times": {"this_property": ["HSE06 single point with band energies, 2 runs (15 atoms, 3×3×3 k-mesh, bands at 9 k-points, spin-polarised): 72 to 87 s each on 16 vCPUs (AMD EPYC).", "PBEsol+U single point, 6 runs (15 atoms, 12 k-points, spin-polarised): 18 to 24 s each on 4 vCPUs (Intel Xeon), summing to 2.2 min.", "PBEsol+U search for the lowest filling of the orbitals (15 atoms, 12 k-points, spin-polarised, light settings): 23 s on 4 vCPUs (Intel Xeon).", "r²SCAN single point with independent-particle optics, 2 runs (15 atoms, 192 k-points, spin-polarised): 1.7 min (1 k-point for the optics, 41 empty bands) and 34 min (72 empty bands, k·p interpolation between the k-points) on 16 vCPUs.", "Together these used 10 vCPU-hours."]}}